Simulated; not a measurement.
{"formula": "ScNi6B4", "space_group": "I-42m", "property": "Bader charges", "method": {"name": "r²SCAN, with Bader's analysis of the density", "program": "our DFT code", "known_error": "In our tests on over 100 crystals, our DFT code's and VASP's mean charges of an element differed by 0.01 e in the median, and by about 0.3 e at most, in perchlorates, where our DFT code's match a calculation with all the electrons."}, "notes": ["A Bader charge is not an oxidation state: in a salt it's usually smaller, and in an alloy it also counts how the atoms share the space.", "Our own script averages the atoms' charges, and gives any maximum of the density on a bond between two like atoms of a non-metal or metalloid to those atoms.", "Electrons between the atoms, as in an electride, count as an atom's unless the density has a maximum there."], "structure": {"cell": {"a": 5.185, "c": 7.72}, "sites": [["Sc", "2a", 0, 0, 0], ["Ni", "4c", 0, 0.5, 0], ["Ni", "8i", 0.2019, 0.2019, 0.2817], ["B", "8i", 0.1385, 0.1385, 0.5691]], "relaxed_in": "r²SCAN", "starting_structure": "a calculated one from the Alexandria database"}, "values": {"mean_charges_e": {"Sc": 1.6, "Ni": -0.04, "B": -0.34}, "mean_basin_volumes_Å3": {"Sc": 9.2, "Ni": 11.0, "B": 7.1}}, "ground_state": {"method": "r²SCAN", "program": "our DFT code", "energy_above_hull_meV_per_atom": 116, "magnetic_order": "none"}, "run_times": {"this_property": ["Our DFT code, r²SCAN single point with Bader charges (11 atoms, 10×10×10 k-mesh): 92 s on 4 vCPUs (Intel Xeon)."]}}